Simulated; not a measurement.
{"formula": "SrZrSi2O7", "space_group": "P2_1/c", "property": "electric field gradients and quadrupole couplings", "method": {"name": "r²SCAN", "program": "dft", "known_error": "In our tests on 74 crystals, 83 quadrupole couplings of various elements lay typically 10% from the measured ones, and within 25% four times in five, though small ones can be far off."}, "notes": ["The gradients are for atoms at rest. Vzz is the tensor's principal value of largest size. A coupling is the size of eQVzz/h, for the isotope's tabulated quadrupole moment Q (Stone, IAEA, INDC(NDS)-0833, 2021). A site's number counts its element's sites in the structure's order.", "The remaining notes are on the crystal's structure and ground state.", "The gap in r²SCAN is typically 20 to 30% too narrow, by our tests."], "caution": "Some of these results are doubtful; see the notes after them.", "values": {"sites": {"Sr": {"Vzz_1e21_V_per_m2": 4.91, "asymmetry": 0.91, "isotope": "87Sr", "quadrupole_coupling_size_MHz": 36.2, "highest_NQR_line_MHz": 5.61}, "Zr": {"Vzz_1e21_V_per_m2": -2.58, "asymmetry": 0.24, "isotope": "91Zr", "quadrupole_coupling_size_MHz": 11.0, "highest_NQR_line_MHz": 3.25}, "Si1": {"Vzz_1e21_V_per_m2": 2.43, "asymmetry": 0.78}, "Si2": {"Vzz_1e21_V_per_m2": 2.03, "asymmetry": 0.63}, "O1": {"Vzz_1e21_V_per_m2": 4.93, "asymmetry": 0.15, "Vzz_axis": "towards a neighbouring Si", "isotope": "17O", "quadrupole_coupling_size_MHz": 3.05, "highest_NQR_line_MHz": 0.912}, "O2": {"Vzz_1e21_V_per_m2": 4.05, "asymmetry": 0.49, "Vzz_axis": "towards a neighbouring Si", "isotope": "17O", "quadrupole_coupling_size_MHz": 2.5, "highest_NQR_line_MHz": 0.721}, "O3": {"Vzz_1e21_V_per_m2": 4.72, "asymmetry": 0.36, "Vzz_axis": "towards a neighbouring Si", "isotope": "17O", "quadrupole_coupling_size_MHz": 2.92, "highest_NQR_line_MHz": 0.856}, "O4": {"Vzz_1e21_V_per_m2": 4.67, "asymmetry": 0.47, "Vzz_axis": "towards a neighbouring Si", "isotope": "17O", "quadrupole_coupling_size_MHz": 2.89, "highest_NQR_line_MHz": 0.833}, "O5": {"Vzz_1e21_V_per_m2": 4.65, "asymmetry": 0.55, "Vzz_axis": "towards a neighbouring Si", "isotope": "17O", "quadrupole_coupling_size_MHz": 2.88, "highest_NQR_line_MHz": 0.82}, "O6": {"Vzz_1e21_V_per_m2": 7.47, "asymmetry": 0.5, "Vzz_axis": "along a", "isotope": "17O", "quadrupole_coupling_size_MHz": 4.62, "highest_NQR_line_MHz": 1.33}, "O7": {"Vzz_1e21_V_per_m2": 4.74, "asymmetry": 0.55, "Vzz_axis": "towards a neighbouring Si", "isotope": "17O", "quadrupole_coupling_size_MHz": 2.94, "highest_NQR_line_MHz": 0.837}}}, "structure": {"cell": {"a": 7.782, "b": 8.085, "c": 10.087, "beta": 111.87}, "sites": [["Sr", "4e", 0.2168, 0.0181, 0.2052], ["Zr", "4e", 0.2437, 0.0112, 0.7543], ["Si", "4e", 0.1754, 0.7139, 0.9599], ["Si", "4e", 0.4353, 0.2477, 0.5421], ["O", "4e", 0.0251, 0.5921, 0.8498], ["O", "4e", 0.1317, 0.5944, 0.406], ["O", "4e", 0.196, 0.7053, 0.1251], ["O", "4e", 0.3103, 0.2301, 0.8752], ["O", "4e", 0.3285, 0.1345, 0.6176], ["O", "4e", 0.3678, 0.6553, 0.9384], ["O", "4e", 0.4884, 0.079, 0.1296]], "relaxed_in": "r²SCAN", "starting_structure": "a measured one from the Crystallography Open Database"}, "ground_state": {"method": "r²SCAN", "program": "dft", "energy_above_hull_meV_per_atom": 9, "magnetic_order": "none"}, "notes_on_the_results": {"notes": ["By Löwdin's projections, O1's p orbital along the axis of Vzz holds 1.62 electrons, and the two across it 1.75 each on average; O6's p orbital along the axis of Vzz holds 1.60 electrons, and the two across it 1.79 each on average; O7's p orbital along the axis of Vzz holds 1.63 electrons, and the two across it 1.75 each on average. These counts move charge from anions to cations, so they compare only between sites with like neighbours, and to about 0.03 electron. In our tests an imbalance of under 0.2 electron followed the gradient poorly.", "Where the asymmetry is near 1, Vzz's sign and axis say little."]}, "run_times": {"this_property": ["r²SCAN single point with electric field gradients (44 atoms, 72 k-points): 19 s on 16 vCPUs (AMD EPYC).", "r²SCAN single point (44 atoms, 72 k-points): 29 s on 16 vCPUs (AMD EPYC).", "Together these used 13 vCPU-minutes."]}}